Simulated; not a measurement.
{"fragment": "CH3C(O)NC", "formula": "C3H3NO", "face": "Co(0001)", "about": "Part of a network of reactions for the thermal atomic layer deposition of Co on itself. The slab was cut from the crystal at rev-vdW-DF2's lattice (a = 2.478, c = 4.003 Å), and is 6.0 Å thick, with its lowest 50% of atoms held. It's a magnet in rev-vdW-DF2, with up to 1.7 μB on an atom, and the learned potentials that proposed its structures take no spin. In rev-vdW-DF2's tests of this slab with Cl, CO and an adatom, a finer k-mesh than the energies' moved an energy of adsorption by up to 0.02 eV (1.2%), a wider cell (where the site was the same) by 0.01 eV (0.7%), and more held layers by 0.02 eV (0.9%), where the percentages are of those energies' mean size. r²SCAN+rVV10 makes the clean slab a stronger magnet than rev-vdW-DF2 does (1.80 μB an atom against 1.67), and can stand apart on it: counted from CH₄ and H₂, it puts a C atom 0.67 eV higher, against at most 0.13 on the pure metals without spin.", "method": "Plane-wave PAW DFT. rev-vdW-DF2 made the structures and vibrations, from starts that learned potentials proposed, and r²SCAN+rVV10, optB88-vdW and RPBE are single points on those structures. optB88-vdW is close kin to rev-vdW-DF2, so their agreement shows little, and RPBE has no dispersion, so it binds large fragments too weakly. A star marks what is adsorbed. Each fragment is alone in its cell on a clean face, where a film that grows is crowded and rough. Energies are electronic, with no zero-point energy unless they say so. The slab is Co64, with its lowest 32 atoms held, in a cell of 0.85 nm² by 25 Å, with a dipole correction. Its k-mesh is 2×2 shifted for structures and 3×3 shifted for energies, which are extrapolated from a Gaussian smearing of 0.2 eV. Each energy had a search for lower electronic states. rev-vdW-DF2's also tested for a magnet, and the other methods have spin only where it found one. Free molecules and solids were relaxed in rev-vdW-DF2 too, in cells and meshes of their own, and each method has one cutoff for them and the slab. Atoms count as bonded within 1.22 times the sum of their covalent radii plus 0.1 Å, and hollows of different stacking aren't told apart. Wavenumbers are with the slab held still, so by the reduced mass the stretch of a bond to one of its atoms is too low, by up to about half where that atom is much the lighter.", "search": "The learned potential PET-MAD relaxed 112 starts, which were made by docking it at random sites. It then tried 96 changes to the lowest. Another learned potential relaxed 144 more starts. DFT relaxed 5 of the proposed structures.", "known_errors": ["Against 9 binding energies of H, O and small molecules on Ru, Rh and Ir, derived from measurements, the mean absolute error was 0.33 eV (29% of the mean size) in rev-vdW-DF2, 0.49 (43%) in r²SCAN+rVV10, 0.33 (29%) in optB88-vdW and 0.29 (25%) in RPBE. In rev-vdW-DF2, all of them were too strong. RPBE's error is mostly that of NH₃ and two alkanes, which it binds too weakly or not at all. In rev-vdW-DF2, 7 differences between them of over 0.2 eV (0.61 on average) were 25% off, and 100% had the right sign. So rev-vdW-DF2 missed our pass mark (0.2 eV and 25%, with differences under 50% off and 85% right in sign). Trends between faces are barely tested. No measured case had a halogen, a precursor or a large ligand, or was on Mo or a compound.", "A random 75 early fragments were searched again, about three times as hard and from another seed. In rev-vdW-DF2 that found a state over 0.1 eV lower (3% of a mean formation energy) in 6 of them, by at most 0.8 eV. The larger ones among them had had about 50 to 65 starts on PET-MAD, where later ones have 112."], "first_starts_that_became_something_else_on_PET-MAD": {"CH3CO* + CN*": 1}, "formation_energy_eV": {"reaction": "3 CH4(g) + NH3(g) + H2O(g) → CH3C(O)NC* + 7 H2(g)", "rev-vdW-DF2": 3.48, "r²SCAN+rVV10": 4.29, "optB88-vdW": 3.37, "RPBE": 4.93, "range": "1.56 eV, 39% of their mean size (0.92 eV without RPBE)", "signs": "agree"}, "in_rev-vdW-DF2": {"bonded": "C to 3 Co; O to 1 Co", "bonds_to_the_slab_Å": {"C1–Co(s)": [1.9, 1.91, 1.91], "O8–Co(s)": [1.94]}, "own_bonds_Å": {"C1–N2": 1.3, "N2–C3": 1.34, "C3–C4": 1.5, "C4–H5": 1.1, "C4–H6": 1.09, "C4–H7": 1.1, "C3–O8": 1.28}, "bader_charge_e": -0.79, "bader_charges_e": {"C1": 0.13, "N2": -1.2, "C3": 1.27, "C4": 0.03, "H5": 0.04, "H6": 0.03, "H7": 0.04, "O8": -1.12}, "work_function_eV": {"clean": 5.21, "with_it": 4.66}, "d_band_centre_of_the_bonded_atoms_when_clean_eV": -1.39, "moment_of_the_cell_μB": {"clean": 106.89, "with_it": 105.27}, "largest_move_of_a_slab_atom_Å": 0.17, "wavenumbers_cm-1": "49 64 125 132 183 213 285 329 412 516 567 636 867 999 1012 1277 1325 1358 1422 1430 1434 2958 3010 3070", "poses_and_their_eV_above_it_on_the_structures_mesh": [["C to 3 Co; O to 1 Co", 0.0], ["C to 3 Co; O to 2 Co", 0.07], ["C to 3 Co; O to 2 Co", 0.08], ["C to 3 Co; O to 1 Co", 0.09], ["C to 3 Co; O to 2 Co", 0.15]], "structure_Å": "C1 0.00 0.00 1.25; N2 0.33 0.19 2.49; C3 1.44 0.83 2.90; C4 1.68 0.98 4.37; H5 1.70 2.05 4.63; H6 0.90 0.47 4.94; H7 2.67 0.57 4.63; O8 2.32 1.33 2.11; Co(s) 1.19 -0.80 -0.01; Co(s) -0.10 1.43 -0.01; Co(s) -1.31 -0.76 0.10; Co(s) 2.41 1.38 0.17"}, "run_times": ["a search for a fragment's poses with the learned potential PET-MAD (72 atoms): 1,105 s on 16 vCPUs (AMD EPYC).", "relaxations with a learned potential, and not DFT (72 atoms): 34 s on one shared H100.", "rev-vdW-DF2 relaxation of a slab, 6 runs (64 to 72 atoms): 82 to 954 s each on 16 vCPUs (AMD EPYC, Intel Xeon).", "rev-vdW-DF2 single point on a slab, with a search for lower electronic states, 4 runs (64 to 72 atoms): 124 to 431 s each on 16 vCPUs (AMD EPYC, Intel Xeon).", "r²SCAN+rVV10 single point on a slab, with a search for lower electronic states, 2 runs (64 to 72 atoms): 301 to 366 s each on 16 vCPUs (AMD EPYC, Intel Xeon).", "optB88-vdW single point on a slab, with a search for lower electronic states, 2 runs (64 to 72 atoms): 136 to 269 s each on 16 vCPUs (AMD EPYC).", "RPBE single point on a slab, with a search for lower electronic states, 2 runs (64 to 72 atoms): 103 to 302 s each on 16 vCPUs (AMD EPYC).", "rev-vdW-DF2 force constants of an adsorbate by finite differences in the DFT code, 2 runs (72 atoms): 476 to 555 s each on 16 vCPUs (AMD EPYC)."]}